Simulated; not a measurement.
{"formula": "Cs2NaPCl6", "space_group": "Fm-3m", "property": "refractive index and optical absorption", "method": {"name": "r²SCAN+rVV10 by independent particles, moved to HSE06's gap, without excitons, local fields, phonons or spin–orbit coupling", "program": "dft", "known_error": "In our tests on 54 crystals with direct gaps over 1.2 eV, it missed the refractive index measured below the gap by 3% on average, while Abbe numbers were about a quarter too high, and absorption near the edge was often only half the measured."}, "notes": ["The onsets share the error of HSE06's gap. In our tests on 150 semiconductors to which it gave 1 to 4 eV, HSE06 missed the measured gap by 0.3 eV on average, and was up to about 1 eV too narrow in ionic ones.", "The remaining notes are on the crystal's structure and ground state.", "The gap of a halide in r²SCAN+rVV10 is typically 25 to 35% too narrow, by our tests."], "structure": {"cell": {"a": 10.309}, "sites": [["Cs", "8c", 0.25, 0.25, 0.25], ["Na", "4a", 0, 0, 0], ["P", "4b", 0.5, 0.5, 0.5], ["Cl", "24e", 0.2651, 0, 0]], "relaxed_in": "r²SCAN+rVV10", "starting_structure": "a calculated one from the Alexandria database"}, "values": {"refractive_index_at_long_wavelengths": 1.94, "electronic_permittivity": 3.77, "refractive_index_at_589_nm": 2.02, "abbe_number": 15, "onset_of_direct_absorption_at_1_per_μm_eV": 3.66, "onset_above_band_gap_eV": 0.21, "onset_of_direct_absorption_at_10_per_μm_eV": 3.74, "direct_absorption_at_589_nm_per_μm": 0, "efficiency_of_an_ideal_solar_cell_0.5_μm_thick_by_direct_absorption_percent": 0.6}, "ground_state": {"method": "r²SCAN+rVV10", "program": "dft", "energy_above_hull_meV_per_atom": 33, "magnetic_order": "none"}, "notes_on_the_results": {"notes": ["Every transition is moved up by 0.61 eV, which makes the least direct gap 3.66 eV, as in HSE06. The band gap in HSE06 is 3.45 eV, and without phonons nothing is absorbed between the two.", "The transition across r²SCAN+rVV10's least direct gap, at L, is allowed: its Kane energy 2|p|²/m is 1.75 eV, as a mean over polarisations.", "Up to 11 eV, the mean ε₂, smoothed by 0.1 eV, has peaks of 3.4 at 4.0 eV, 5.2 at 4.5 eV, 5.6 at 6.5 eV and 4.7 at 9.3 eV."]}, "run_times": {"this_property": ["HSE06 single point (10 atoms, 4×4×4 k-mesh): 15 s on 16 vCPUs (Intel Xeon).", "r²SCAN+rVV10 single point with independent-particle optics (10 atoms, 4×4×4 k-mesh, 87 bands, k·p interpolation between the k-points): 32 s on 4 vCPUs (Intel Xeon).", "r²SCAN+rVV10 single point with independent-particle optics (10 atoms, 4×4×4 k-mesh, 1 k-point for the optics, 22 empty bands): 24 s on 4 vCPUs (Intel Xeon).", "Together these used 7.7 vCPU-minutes."]}}